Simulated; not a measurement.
{"material": "amorphous Ta₆₂Nb₂₄La₁₄ oxide", "nominal_atomic_percent": {"La": 4.17, "Nb": 7.14, "O": 70.24, "Ta": 18.45}, "how_its_cells_were_made": "The learned potential PET-MAD-S 1.6 cooled 6 melts of about 101 atoms (starting temperature 4100 to 4400 K) at 89 to 96 K/ps, with its pressure corrected to DFT's, to 45% of their starting temperature, and then to 300 K in a few ps. VASP, in r²SCAN+rVV10 without spin, then relaxed each glass's atoms and volume at 0 K. Springs kept the hot anions from pairing. So fast a quench leaves more disorder than a real glass has, and the composition may really crystallise or unmix.", "cell": "Number 3 of 6. One cell's values scatter about the glass's.", "atoms_in_the_cell": {"La": 4, "Nb": 7, "O": 71, "Ta": 19}, "structure": {"method": "A learned potential's quench, last relaxed in r²SCAN+rVV10 by our DFT code.", "cubic_cell_side_angstrom": 11.307, "positions_angstrom": {"La": [[1.46, 0.17, 1.77], [3.07, 0.32, 9.51], [0.3, 9.95, 6.09], [8.59, 6.39, 3.0]], "Nb": [[5.69, 2.79, 10.52], [5.49, 7.93, 4.65], [8.03, 9.81, 5.93], [3.6, 11.27, 4.79], [6.83, 11.02, 8.68], [2.48, 7.11, 10.33], [5.25, 6.92, 1.44]], "O": [[4.86, 10.1, 8.85], [7.36, 3.67, 10.55], [9.37, 9.06, 6.76], [3.72, 2.63, 10.22], [0.47, 2.5, 1.78], [1.35, 4.69, 3.2], [1.83, 6.1, 5.8], [11.1, 4.64, 11.07], [1.57, 4.48, 7.91], [5.46, 2.74, 1.1], [5.04, 9.7, 4.58], [8.78, 5.0, 4.86], [7.38, 8.31, 4.95], [9.24, 4.2, 1.95], [0.7, 0.89, 6.69], [7.06, 0.31, 6.55], [6.87, 9.39, 7.58], [2.48, 2.23, 8.11], [6.49, 6.22, 0.34], [5.29, 4.4, 9.52], [11.02, 10.71, 8.7], [4.71, 1.23, 5.76], [1.41, 7.39, 3.25], [9.62, 11.06, 5.38], [10.33, 8.28, 10.14], [5.78, 3.11, 3.99], [3.77, 4.45, 4.35], [2.77, 10.35, 6.08], [10.01, 8.04, 3.85], [4.33, 5.22, 1.84], [3.94, 7.14, 3.76], [6.62, 0.03, 1.19], [10.22, 5.55, 7.07], [0.64, 7.99, 7.14], [0.31, 9.54, 0.99], [10.29, 7.04, 1.42], [6.9, 3.21, 6.23], [10.89, 1.85, 3.94], [3.46, 7.53, 8.62], [3.77, 0.01, 0.5], [6.33, 6.95, 3.01], [9.34, 0.13, 2.1], [0.44, 10.07, 3.53], [9.56, 2.01, 11.12], [6.24, 7.08, 9.12], [1.19, 7.08, 0.35], [5.28, 8.93, 1.69], [8.49, 0.79, 8.7], [2.92, 2.63, 2.43], [4.89, 7.86, 6.45], [7.49, 11.04, 4.16], [3.25, 10.5, 2.96], [9.76, 10.77, 10.89], [8.27, 8.83, 1.48], [6.0, 5.85, 5.4], [2.84, 5.26, 10.07], [0.65, 6.48, 9.31], [1.94, 9.13, 9.92], [11.12, 2.38, 8.94], [8.86, 6.04, 10.35], [7.34, 10.22, 10.21], [2.16, 1.17, 4.25], [4.25, 4.29, 7.18], [10.02, 2.92, 6.63], [7.77, 4.99, 8.03], [5.23, 0.74, 3.36], [8.13, 2.16, 4.21], [0.97, 0.31, 10.71], [5.81, 1.22, 9.44], [1.16, 3.4, 5.49], [3.9, 7.47, 0.15]], "Ta": [[0.68, 2.59, 7.2], [5.11, 8.28, 8.24], [10.37, 3.34, 0.86], [3.27, 3.93, 8.78], [4.51, 3.49, 2.57], [1.25, 2.8, 3.72], [8.75, 4.24, 6.49], [0.21, 9.73, 10.33], [0.59, 6.2, 7.41], [6.5, 1.25, 4.87], [4.9, 10.73, 1.87], [2.42, 5.99, 4.1], [5.34, 4.23, 5.65], [0.01, 8.44, 2.65], [8.25, 10.44, 0.77], [10.12, 0.93, 9.57], [10.66, 6.55, 10.92], [7.19, 5.47, 9.73], [9.34, 0.79, 3.85]]}}, "density": {"method": "The volume that VASP's r²SCAN+rVV10 gave after the learned potential's quench.", "known_error": "It was 4% from the measured density (root mean square) in 45 oxide glasses and dense films.", "g_per_cm3": 6.64}, "thermal_conductivity": {"method": "Calculated by the harmonic theory of Allen and Feldman, in r²SCAN+rVV10 without spin, by our plane-wave PAW DFT code. That relaxed the cell's atoms again at its volume, to 0.003 eV/Å, and found its force constants by perturbation theory, at 500 eV and Γ. They were interpolated to 4×4×4 wavevectors, with the long-ranged forces of the Born charges. A mode's diffusivity sums its couplings to the others by the heat flux, and we gave that sum's delta function a Gaussian's standard deviation of 1 meV, which is four spacings of the lower half of the modes. The modes have Bose–Einstein statistics, and the structure is frozen at every temperature. Anharmonicity, the long free paths of sound waves, any electrons' heat and a film's interfaces are left out.", "known_error": "It usually reads low, and it failed its check on films. For about 55 bulk oxide glasses at room temperature, it gave a median 0.8 of the measured value, and 0.65 to 1.1 for eight in ten. About a quarter of those were measured as diffusivities, which we multiplied by our own heat capacities. For 19 oxide and nitride films the median was 0.8 too, but that range was 0.5 to 1.6, and it predicted the changes between one laboratory's films no better than assuming none. In–Zn and In–Ga–Zn oxides read 0.45 to 0.75, and no oxide of Hf or Zr could be checked. Other temperatures are nearly unchecked, and the cold values can be much lower still, as Si₃N₄'s was at 100 K.", "cautions": ["Some of these results are doubtful; see the notes after them."], "at_300_k_w_per_m_k": 0.706, "along_x_y_and_z_at_300_k_w_per_m_k": [0.75, 0.703, 0.665], "by_temperature_w_per_m_k": {"100 K": 0.4, "150 K": 0.521, "200 K": 0.603, "250 K": 0.662, "300 K": 0.706, "400 K": 0.763, "500 K": 0.797, "600 K": 0.819}, "notes_on_the_results": {"cautions": ["In this cell, some interpolated modes away from Γ are imaginary, and are left out."]}}, "dielectric_response": {"method": "Perturbation theory in r²SCAN+rVV10 by our DFT code, on a shifted 2×2×2 mesh, with the ions' part from the harmonic modes at Γ. One soft mode can dominate that part in a cell.", "known_error": "These weren't themselves checked against measurements. In 356 oxide cells both constants were a median 2% above those of a method in VASP, whose static constant erred by about 25% against measured oxides. That one was 1.6 to 1.8 times too high for five of nine films with much La or Zr, and only 0.4 to 0.6 of the four highest measured constants, those of Nb₂O₅, SrTa₂O₆, LaLuO₃ and a bismuth borate.", "electronic_dielectric_constant": 4.28, "static_dielectric_constant": 20.1, "mean_born_charges_e": {"La": 4.6, "Nb": 6.06, "O": -2.46, "Ta": 5.98}}, "run_times": ["r²SCAN+rVV10 relaxation, perturbation theory with a field and Allen–Feldman sums in our DFT code (101 atoms): 639 s on 16 vCPUs (AMD EPYC)."]}